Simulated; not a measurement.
{"formula": "Hf4ZnP", "space_group": "I422", "property": "plasma frequency and Fermi velocity", "method": {"name": "r²SCAN", "program": "The DFT code and BoltzTraP2 26.3.1", "known_error": "In our tests on 28 metals, its plasma frequencies missed the measured ones by 13% in the median and were mostly too high, most of all in the magnets Fe and FeSn, at 1.7 and 2.6 times the measured."}, "notes": ["BoltzTraP2 interpolated the bands from 1183 irreducible k-points. The sums over the Fermi surface are at 300 K, without spin–orbit coupling. The plasma frequency is Drude's, unscreened. All electrons are taken to have one mean free path λ, which isn't calculated. Correlations that make electrons heavier are left out."], "structure": {"cell": {"a": 6.495, "c": 5.252}, "sites": [["Hf", "8j", 0.156, 0.656, 0.25], ["Zn", "2a", 0, 0, 0], ["P", "2b", 0, 0, 0.5]], "relaxed_in": "r²SCAN", "starting_structure": "a calculated one, made by putting other elements into a structure from the Materials Project or the Crystallography Open Database and relaxing it with the learned potential PET-OMat"}, "values": {"plasma_frequency_eV": 3.06, "rms_fermi_velocity_1e5_m_per_s": 2.83, "resistivity_times_mean_free_path_1e-16_ohm_m2": 16.1, "lowest_plasma_frequency_eV": 2.85, "highest_plasma_frequency_eV": 3.44, "resistivity_times_mean_free_path_along_best_axis_1e-16_ohm_m2": 13.9, "resistivity_times_mean_free_path_along_worst_axis_1e-16_ohm_m2": 17.5}, "ground_state": {"method": "r²SCAN", "program": "dft", "energy_above_hull_meV_per_atom": 0, "magnetic_order": "none"}, "notes_on_the_results": {"notes": ["The plasma frequency is 2.85 eV in the ab plane and 3.44 along c, with a root mean square of 3.06. On their own k-mesh, these sums have 0.82 states per eV and atom at the Fermi level.", "The resistivity times λ is 17.5 × 10⁻¹⁶ Ω m² in the ab plane and 13.9 along c, with a harmonic mean of 16.1."]}, "run_times": {"this_property": ["r²SCAN single point with band energies, 5 runs (6 atoms, 360 k-points): from 18 s (bands at 75 k-points) to 44 s (bands at 320 k-points) on 4 vCPUs (AMD EPYC), summing to 2.9 min.", "r²SCAN single point with band energies, 2 runs (6 atoms, 360 k-points): 21 s (bands at 434 k-points) and 46 s (bands at 1,183 k-points) on 16 vCPUs (AMD EPYC).", "BoltzTraP2, band interpolation and Boltzmann transport, 4 runs (6 atoms, 5 bands): from 3 s (75 irreducible k-points) to 10 s (1,183 irreducible k-points) on 4 vCPUs (Intel Xeon), summing to 21 s.", "Together these used 31 vCPU-minutes."]}}